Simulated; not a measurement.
{"formula": "Zr3RhPt2Al3", "space_group": "P-62m", "property": "electric field gradients and quadrupole couplings", "method": {"name": "r²SCAN", "program": "dft", "known_error": "These runs use's own PAW data, which differ from the ground state's."}, "notes": ["The gradients are for atoms at rest. Vzz is the tensor's principal value of largest size. A coupling is the size of eQVzz/h, for the isotope's tabulated quadrupole moment Q (Stone, IAEA, INDC(NDS)-0833, 2021).", "Spin–orbit coupling is left out, which can move the gradients at and beside Pt. In our tests it moved some heavy elements' by next to nothing, and Bi's in Bi₂Se₃ by over half.", "We haven't compared a gradient at Pt with measurement, so the known error doesn't cover it."], "caution": "Some of these results are doubtful; see the notes after them.", "values": {"sites": {"Zr": {"Vzz_1e21_V_per_m2": 3.73, "asymmetry": 0.54, "isotope": "91Zr", "quadrupole_coupling_size_MHz": 15.9, "highest_NQR_line_MHz": 4.53}, "Rh": {"Vzz_1e21_V_per_m2": 5.56, "asymmetry": 0.0}, "Pt": {"Vzz_1e21_V_per_m2": 35.1, "asymmetry": 0.0, "Vzz_axis": "along c"}, "Al": {"Vzz_1e21_V_per_m2": 0.05, "asymmetry": 0.26, "isotope": "27Al", "quadrupole_coupling_size_MHz": 0.188, "highest_NQR_line_MHz": 0.056}}}, "structure": {"cell": {"a": 7.042, "c": 3.685}, "sites": [["Zr", "3f", 0.4061, 0, 0], ["Rh", "1a", 0, 0, 0], ["Pt", "2d", "1/3", "2/3", 0.5], ["Al", "3g", 0.7501, 0, 0.5]], "relaxed_in": "r²SCAN", "starting_structure": "a calculated one from the Open Quantum Materials Database"}, "ground_state": {"method": "r²SCAN", "program": "dft", "energy_above_hull_meV_per_atom": 0, "magnetic_order": "none"}, "notes_on_the_results": {"notes": ["By Löwdin's projections in the DFT code, Pt's d orbitals hold 8.88 electrons, and dxy + dx²−y² − (dxz + dyz)/2 − dz² is −0.01, with z along the axis of Vzz. These counts move charge from anions to cations, so they compare only between sites with like neighbours, and to about 0.03 electron. A positive imbalance makes Vzz more positive, but uneven p orbitals, which aren't counted, often outweigh it.", "The gradient at Pt is what is left of large parts that cancel.", "At Zr, Rh and Al, a coarser mesh of k-points may change the gradient by up to a quarter, or by 0.04 × 10²¹ V/m² where it is small."]}, "run_times": {"this_property": ["r²SCAN single point with electric field gradients (9 atoms, 3,168 k-points): 2.9 min on 4 vCPUs (Intel Xeon).", "r²SCAN single point with electric field gradients on a coarser k-mesh as a check (9 atoms, 1,377 k-points): 40 s on 4 vCPUs (Intel Xeon).", "r²SCAN single point (9 atoms, 686 k-points): 26 s on 4 vCPUs (AMD EPYC).", "Together these used 16 vCPU-minutes."]}}